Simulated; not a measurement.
{"title": "H₂O breaking the Si–O back bond of (*O)₂Si(OH)₂, with a second H₂O as the proton's relay, on α-quartz SiO₂(10-10) with 7.6 vicinal silanols per nm² (after 1 H₂O)", "sort": "cleavage of a back bond", "process": "chemical etching, by neutral molecules or atoms in a vacuum, with no ions, light or solvent", "equation": "(*O)₂Si(OH)₂ + H₂O(g) + H₂O(g) → (*O)Si(OH)₃ + *OH + H₂O(g)", "notation": "A star marks an atom that is bound to the rest of the solid, a dot a dangling bond, and (g) one molecule or atom in the gas.", "surface": "α-quartz SiO₂(10-10) with 7.6 vicinal silanols per nm². The surface had already been through (*O)₃Si(OH) + H₂O(g) → (*O)₂Si(OH)₂ + *OH. Each earlier step gave the lowest such product that a search found, whatever its barrier.", "molecules": ["H₂O, water"], "series": [{"series": "A molecule breaks one of a surface atom's bonds (the etchant: H₂O; the surface: α-quartz SiO₂(10-10) with 7.6 vicinal silanols per nm²; the site: 1; the bond: to *O (a back bond); the atom's end groups: (OH)₂; the atom's bonds to the solid: 2; the earlier steps: 1 × H₂O)", "what_changes": "the proton's relay", "here": "H₂O"}, {"series": "A molecule breaks one of a surface atom's bonds (the etchant: H₂O; the proton's relay: H₂O; the atom's end groups: (OH)₂; the atom's bonds to the solid: 2; the earlier steps: 1 × H₂O; the kind of bond: one to the solid)", "what_changes": "the surface and its site, and where an atom has unlike bonds the one that breaks", "here": "α-quartz SiO₂(10-10) with 7.6 vicinal silanols per nm²; site 1; (*O)₂Si(OH)₂; bond to *O (a back bond)"}, {"series": "A molecule breaks one of a surface atom's bonds (the etchant: H₂O; the proton's relay: H₂O; the surface: α-quartz SiO₂(10-10) with 7.6 vicinal silanols per nm²; the site: 1; the atom's end groups at first: (OH); the kind of bond: one to the solid; the earlier steps' gas: H₂O)", "what_changes": "the number of earlier steps on that atom", "here": "1, (*O)₂Si(OH)₂, bond to *O (a back bond)"}], "method": {"slab": "The slab was cut from the bulk crystal, with six planes of Si. Its lowest layers are held at the bulk's places, and their cut bonds are capped with OH. Its top was annealed with the learned potential PET-MAD-S 1.6, and r²SCAN+rVV10 then chose among several forms. For this record DFT relaxed all but the 50 held atoms of the slab's 123 (Si₃₀H₂₂O₇₁), in a periodic cell of 11.12 by 11.80 Å at 85° (1.31 nm²) that is 25 Å high. The cell's sides and the held atoms' places were set beforehand, with our DFT code, another plane-wave PAW code.", "dft": "Plane-wave PAW DFT in VASP 6.6.1, with a cutoff of 500 eV, the Γ point alone, Gaussian smearing of 0.01 eV and a dipole correction. Each gas is one molecule in a box, at the same cutoff. The PAW datasets are VASP's H_GW, O_GW_new and Si, whose projectors are applied in real space on slabs. Structures were converged on r²SCAN+rVV10's own forces, to 0.03 eV/Å unless a doubt says otherwise, by our optimiser, in which a learned potential only chooses the next point. Each energy is then a single point from a fresh start, with its total moment held at a whole number. Where a closed shell on a slab had orbitals that polarise easily, or a narrow gap, a start with opposed moments was tried too, and a triplet if that won, if the gap was narrow or, in r²SCAN+rVV10, if one atom had filled and empty levels close together. A molecule with a small gap was tried at other total moments. Other methods began from r²SCAN+rVV10's moments, and on a slab kept an open shell's total. The lowest state is given, and that search can miss a lower one. The values in HSE06-D3(BJ), rev-vdW-DF2 and RPBE are such single points on r²SCAN+rVV10's structures, and not those methods' own minima or saddles. RPBE has no dispersion term, so can put a state that dispersion binds, as it does a large adsorbed molecule, far too high. Short launches in RPBE start each run, seed its spins, and print the charges of r²SCAN+rVV10's orbitals, which they then hold still. Their energies and forces, of which VASP can warn, aren't used. HSE06's exact exchange is on VASP's coarser grid (PRECFOCK = Fast), which by an estimate puts about 1% of such cases off by 0.02 to 0.05 eV, or over 10% of a small value.", "search": "Paths were searched with the potential PET-MAD (PET-MAD-S 1.6, learned from r²SCAN without spin), with D3(BJ) added. From 2 choices of reacting atoms it relaxed 262 poses with the bonds half made, tried to climb from 30 of them to saddles, and drove the bonds from 16 other starts, and found 20 paths, repeats included. 7 of the lowest paths were then tried in DFT. The record gives one that runs downhill from the gas if there is one, and otherwise the lowest, preferring those without side reactions. Each saddle has a negative curvature in DFT, and was followed down on both sides. A lower path, or another reaction altogether, may exist. Any barrier between the gas and the path's start wasn't searched for in DFT. Beside those counts, a second search from 40 new starts, with another learned potential, offered DFT one further path. The lowest product was also sought by a second search, from new starts. Adsorbed forms were then sought again, by 236 relaxations on PET-MAD, this time also keeping those in which a proton passes to a base. DFT relaxed 2 of the new forms, which gave the adsorbed complex.", "clusters": "A value “on a cluster” is the slab's in HSE06-D3(BJ), plus the named method's less HSE06-D3(BJ)'s on H10O6Si2, which is cut from each structure around the reacting atoms, with H on its 4 cut bonds. A gas is its own cluster. Those runs are PySCF's, all-electron and scalar-relativistic (X2C), with density fitting and no counterpoise correction. The functionals are in x2c-TZVPPall with added diffuse functions, and the VV10 and rVV10 terms are evaluated on densities that were converged without them. CCSD(T) is on restricted Hartree–Fock orbitals in x2c-TZVPPall, with a frozen core, and without the empty natural orbitals that MP2 and HSE06 hardly fill. MP2 adds those orbitals and the step to x2c-QZVPPall with diffuse functions, without extrapolating. Whatever the cluster leaves out, such as most of a molecule's binding by dispersion, stays the hybrid's. As a test of the cut, the change from r²SCAN+rVV10 to HSE06-D3(BJ) in the barrier differs by 0.04 eV between cluster and slab, or 2% of that value. In six steps of deposition, ωB97M-V's values on a cluster lay a mean 0.07 eV (6%) from its values on the whole slab in our DFT code, mostly binding more, and 0.19 eV (25%) for one adsorption.", "zero_point_terms": "They are harmonic, from the vibrations of 14 atoms at and around the reacting bonds, with all the others held. DFT's are from central differences of 0.03 Å, which soften the turning of an X–H, so that a free H₂'s or HF's reads up to about 200i cm⁻¹. "}, "known_errors": ["Where 17 saddles from the same search were set against experiments, mostly for small molecules on silicon and metals, r²SCAN+rVV10's energy from the gas was off by 0.38 eV on average (70% of their mean size), and too low in 16. Against seven measured activation energies of eliminations from silanes, halodisilanes and germanes in the gas, r²SCAN+rVV10 with zero-point terms was off by 0.18 eV on average (8%), and missed our mark on the changes between like reactions (0.28 eV off, or about 100% of their mean size). On those molecules ωB97M-V (7%) and CCSD(T) (5%) met our marks. The highest step of one atom's removal didn't predict the measured activation energies of eight whole etches of Si and SiO₂, and missed our mark. Three of those, all by halogens or their atoms, had a stage for which no path to a stable product was found, and the other five were off by 0.8 eV on average (about 80%). These checks, and any counts of repeated searches, are from calculations in our DFT code, another code. The quickest 26 of 28 steps that were searched afresh in both codes had the same sort of outcome, though in one a search found only a part of the path. Their r²SCAN+rVV10 barriers and other energies differed by a mean 0.018 eV (under 2%), and by at most 0.05 eV but for two reaction energies (0.13 and 0.28 eV), whose searches probably found different products. The other 2 weren't compared.", "In a random 44 steps with a whole barrier, a harder search from another seed moved that by a mean 0.04 eV (3%), and lowered no highest saddle by over 0.05 eV, but in two it found only a barrier 0.3 or 0.5 eV (5 or 48%) higher. Of eight with a partial or stray path, it lowered one by 1.05 eV (75% of those barriers' mean). Of 11 with no barrier, it gave a saddle in one. ", "Energies are electronic ones, extrapolated to no smearing, with no zero-point, thermal or entropy terms and no spin–orbit coupling. They hold for this slab and coverage, and the slab's size wasn't varied for this case.", "A lower adsorbed form may still lie nearby. ", "A surface that earlier steps prepared may not be in its lowest form. "], "doubts": ["Some of these results are doubtful; see the notes after them."], "reacting_bonds": {"mechanism_searched": "The reacting Si atom gains OH, and the O atom from which it parts gains H. The proton goes by way of a second H₂O, which takes it and gives up one of its own.", "site_and_mechanism": "by a relay", "bonds_to_form": ["Si71–O124", "O127–H125", "O77–H128"], "bonds_to_break": ["O124–H125", "O127–H128", "Si71–O77"]}, "outcome": "One saddle was found on the path.", "values": [{"quantity": "barrier", "definition": "The energy of the saddle less that of the adsorbed complex. The path itself starts 1.07 eV above the latter, and no barrier between those two was calculated.", "eV": {"r²SCAN+rVV10": 1.6, "CCSD(T) on a cluster": 1.94, "HSE06-D3(BJ)": 1.83, "rev-vdW-DF2": 1.57, "RPBE": 1.88, "ωB97M-V on a cluster": 1.85}, "agreement": "The slab's 3 methods with dispersion span 0.26 eV, or 16% of r²SCAN+rVV10's value.", "zero_point_term_to_add_eV": {"r²SCAN+rVV10": -0.04}}, {"quantity": "saddle's energy from the gas", "definition": "The energy of the saddle less that of the reactants apart. It's negative where the saddle lies below the gas's level.", "eV": {"r²SCAN+rVV10": 0.21, "CCSD(T) on a cluster": 0.65, "HSE06-D3(BJ)": 0.5, "rev-vdW-DF2": 0.31, "RPBE": 1.29, "ωB97M-V on a cluster": 0.56}, "agreement": "The slab's 3 methods with dispersion agree on the sign, and span 0.29 eV, or 138% of r²SCAN+rVV10's value. RPBE, without dispersion, has the same sign as r²SCAN+rVV10.", "zero_point_term_to_add_eV": {"r²SCAN+rVV10": 0.19}}, {"quantity": "reverse barrier", "definition": "The energy of the saddle less that of the path's end.", "eV": {"r²SCAN+rVV10": 0.58, "CCSD(T) on a cluster": 0.76, "HSE06-D3(BJ)": 0.65, "rev-vdW-DF2": 0.48, "RPBE": 0.74, "ωB97M-V on a cluster": 0.71}, "agreement": "The slab's 3 methods with dispersion span 0.17 eV, or 29% of r²SCAN+rVV10's value.", "zero_point_term_to_add_eV": {"r²SCAN+rVV10": -0.01}}, {"quantity": "adsorption energy", "definition": "The energy of the adsorbed complex less that of the reactants apart. It's negative where the gas binds, before it reacts. Only places near the reacting sites were searched.", "eV": {"r²SCAN+rVV10": -1.38, "CCSD(T) on a cluster": -1.29, "HSE06-D3(BJ)": -1.32, "rev-vdW-DF2": -1.27, "RPBE": -0.59, "ωB97M-V on a cluster": -1.3}, "agreement": "The slab's 3 methods with dispersion agree on the sign, and span 0.11 eV, or 8% of r²SCAN+rVV10's value. RPBE, without dispersion, has the same sign as r²SCAN+rVV10.", "zero_point_term_to_add_eV": {"r²SCAN+rVV10": 0.23}}, {"quantity": "reaction energy", "definition": "The energy of the products apart less that of the reactants apart. It's negative where the step releases energy. The surface after was relaxed from this path's end, and may not be in its lowest form.", "eV": {"r²SCAN+rVV10": 0.18, "CCSD(T) on a cluster": 0.3, "HSE06-D3(BJ)": 0.3, "rev-vdW-DF2": 0.27, "RPBE": 0.57, "ωB97M-V on a cluster": 0.27}, "agreement": "The slab's 3 methods with dispersion agree on the sign, and span 0.12 eV, or 67% of r²SCAN+rVV10's value. RPBE, without dispersion, has the same sign as r²SCAN+rVV10.", "zero_point_term_to_add_eV": {"r²SCAN+rVV10": 0.07}}, {"quantity": "reaction energy to the lowest product found", "definition": "The same equation's energy, to the lowest product of a separate search over sites and conformers, which a learned potential proposed and DFT relaxed. No path to that product was calculated. This case's series take this value. Its route or site: by a relay. In it O65 is bonded to H128 and Si70; Si71 is bonded to O111, O124, O77 and O121; O124 is bonded to H126 and Si71; H128 is bonded to O65.", "eV": {"r²SCAN+rVV10": -0.38, "HSE06-D3(BJ)": -0.28, "rev-vdW-DF2": -0.31, "RPBE": 0.09}, "agreement": "The slab's 3 methods with dispersion agree on the sign, and span 0.10 eV, or 26% of r²SCAN+rVV10's value. RPBE, without dispersion, has the opposite sign to r²SCAN+rVV10."}, {"quantity": "reaction energy before anything leaves", "definition": "The energy of the path's end less that of the reactants apart.", "eV": {"r²SCAN+rVV10": -0.37, "CCSD(T) on a cluster": -0.11, "HSE06-D3(BJ)": -0.15, "rev-vdW-DF2": -0.18, "RPBE": 0.55, "ωB97M-V on a cluster": -0.16}, "agreement": "The slab's 3 methods with dispersion agree on the sign, and span 0.22 eV, or 59% of r²SCAN+rVV10's value. RPBE, without dispersion, has the opposite sign to r²SCAN+rVV10.", "zero_point_term_to_add_eV": {"r²SCAN+rVV10": 0.2}}, {"quantity": "desorption energy of what leaves", "definition": "The energy of the products apart less that of the path's end. It includes the surface's relaxation afterwards, and no barrier to it was searched for. In r²SCAN+rVV10 its surface after the step lies 0.56 eV above the lowest product found, so a better way to the gas may need up to that much less.", "eV": {"r²SCAN+rVV10": 0.55, "CCSD(T) on a cluster": 0.41, "HSE06-D3(BJ)": 0.45, "rev-vdW-DF2": 0.45, "RPBE": 0.02, "ωB97M-V on a cluster": 0.43}, "agreement": "The slab's 3 methods with dispersion agree on the sign, and span 0.10 eV, or 18% of r²SCAN+rVV10's value.", "zero_point_term_to_add_eV": {"r²SCAN+rVV10": -0.13}}], "rate_constants": {"about": "log₁₀ of rates in s⁻¹ over one saddle at one site, by harmonic transition-state theory. Each takes its method's energies, and r²SCAN+rVV10's quantum vibrations of the atoms that the zero-point terms cover, with those under 50 cm⁻¹ raised to that. The spread is that of the methods with dispersion. It isn't the whole error, since tunnelling, other paths, anharmonic motion and the other atoms' entropy are left out. None is given where a barrier is too low for the theory, or from a molecule that the method binds by under 3kT. They haven't been checked against measurements, and aren't rates of growth or etching.", "tables": [{"of": "From the adsorbed complex over the saddle. The molecule can desorb instead, so this doesn't rank gases by how readily they react.", "rates": [{"celsius": 25, "log10_per_second": {"r²SCAN+rVV10": -14.9, "CCSD(T) on a cluster": -20.7, "HSE06-D3(BJ)": -18.7, "rev-vdW-DF2": -14.5, "RPBE": -19.6, "ωB97M-V on a cluster": -19.2}, "spread_in_decades": 6.2}, {"celsius": 250, "log10_per_second": {"r²SCAN+rVV10": -3.8, "CCSD(T) on a cluster": -7.2, "HSE06-D3(BJ)": -6.0, "rev-vdW-DF2": -3.6, "RPBE": -6.5, "ωB97M-V on a cluster": -6.3}, "spread_in_decades": 3.6}, {"celsius": 600, "log10_per_second": {"r²SCAN+rVV10": 2.0, "CCSD(T) on a cluster": 0.0, "HSE06-D3(BJ)": 0.7, "rev-vdW-DF2": 2.1, "RPBE": 0.3, "ωB97M-V on a cluster": 0.5}, "spread_in_decades": 2.1}]}, {"of": "Backwards from the path's end over the saddle. The molecule can desorb instead, so this doesn't rank gases by how readily they react.", "rates": [{"celsius": 25, "log10_per_second": {"r²SCAN+rVV10": 1.9, "CCSD(T) on a cluster": -1.1, "HSE06-D3(BJ)": 0.7, "rev-vdW-DF2": 3.6, "RPBE": null, "ωB97M-V on a cluster": -0.3}, "spread_in_decades": 4.7}, {"celsius": 250, "log10_per_second": {"r²SCAN+rVV10": 5.7, "CCSD(T) on a cluster": 4.0, "HSE06-D3(BJ)": 5.1, "rev-vdW-DF2": 6.7, "RPBE": null, "ωB97M-V on a cluster": 4.5}, "spread_in_decades": 2.7}, {"celsius": 600, "log10_per_second": {"r²SCAN+rVV10": 7.7, "CCSD(T) on a cluster": 6.6, "HSE06-D3(BJ)": 7.3, "rev-vdW-DF2": 8.2, "RPBE": null, "ωB97M-V on a cluster": 6.9}, "spread_in_decades": 1.6}]}]}, "states": {"about": "All of these are r²SCAN+rVV10's, unless a key names another method. An atom's number is its place in the cell, and a bonded neighbour is any atom within about 1.3 times the sum of the covalent radii, which at a saddle can be a mere contact. Energies count from the surface before the step, with any arriving gas far away. An imaginary wavenumber is from DFT's curvature along a direction that the optimiser's model gave, so its size is roughly a lower limit. Stiff vibrations are the harmonic ones above 1300 cm⁻¹, of the atoms around the reacting bonds alone. A slab's gap and edges are those of the whole thin slab at its k-points, surface states and underside included, so they aren't the material's own. Where a molecule has no bound empty level, its LUMO is a state of its box. The dipole is the whole cell's, and is positive where its positive end is on top. Bader's charges are from VASP's smooth valence density, in basins that critic2 found, and in tests lay up to 0.23 e from those of our DFT code (about 6% of Si's, and 10% of H's). ", "in_order": [{"state": "the surface before the step", "is": "a minimum", "lengths_Å": {"Si71–O77": 1.63}, "stiff_vibrations_per_cm": [3522, 3684], "bonded_neighbours_Å": {"Si71": "O121 1.61, O77 1.63, O65 1.63, O111 1.64", "O77": "Si67 1.61, Si71 1.63"}, "bader_charges_e": {"Si71": 3.23, "O77": -1.63}, "gap_eV": {"r²SCAN+rVV10": 6.34, "HSE06-D3(BJ)": 7.45}, "band_edges_from_the_vacuum_eV": {"r²SCAN+rVV10": {"highest_filled": -8.52, "lowest_empty": -2.19}, "HSE06-D3(BJ)": {"highest_filled": -9.45, "lowest_empty": -2.0}}, "dipole_e_Å": -0.34, "angles_deg": {"Si71–O77–Si67": 128}}, {"state": "the first arriving gas", "is": "a molecule of H₂O", "lengths_Å": {"O124–H125": 0.96}, "stiff_vibrations_per_cm": [1629, 3778, 3882], "bonded_neighbours_Å": {"O124": "H125 0.96, H126 0.96", "H125": "O124 0.96"}, "bader_charges_e": {"O124": -1.25, "H125": 0.62}, "homo_lumo_gap_eV": {"r²SCAN+rVV10": 7.19, "HSE06-D3(BJ)": 7.95}}, {"state": "the second arriving gas", "is": "a molecule of H₂O", "lengths_Å": {"O127–H128": 0.96}, "stiff_vibrations_per_cm": [1629, 3778, 3882], "bonded_neighbours_Å": {"O127": "H128 0.96, H129 0.96", "H128": "O127 0.96"}, "bader_charges_e": {"O127": -1.25, "H128": 0.62}, "homo_lumo_gap_eV": {"r²SCAN+rVV10": 7.19, "HSE06-D3(BJ)": 7.95}}, {"state": "the adsorbed complex", "is": "a minimum off the path, the lowest that was found with the gas whole, which may lie at another site", "energy_eV": -1.38, "lengths_Å": {"O127–H125": 3.84, "O124–H125": 0.98, "O127–H128": 0.98, "O127–H106": 1.58, "O124–H108": 1.58}, "stiff_vibrations_per_cm": [1644, 1652, 3335, 3433, 3493, 3604, 3809, 3811], "bonded_neighbours_Å": {"H106": "O101 1.01", "H108": "O103 1.01", "O124": "H126 0.96, H125 0.98", "H125": "O124 0.98", "O127": "H129 0.96, H128 0.98", "H128": "O127 0.98"}, "bader_charges_e": {"H106": 0.7, "H108": 0.7, "O124": -1.29, "H125": 0.67, "O127": -1.28, "H128": 0.69, "sum over the atoms from the gas": 0.06}, "gap_eV": {"r²SCAN+rVV10": 6.35, "HSE06-D3(BJ)": 7.46}, "dipole_e_Å": -0.16}, {"state": "the path's start", "is": "a minimum", "energy_eV": -0.31, "lengths_Å": {"Si71–O124": 1.81, "O127–H125": 1.47, "O77–H128": 3.09, "O124–H125": 1.04, "O127–H128": 0.99, "Si71–O77": 1.71}}, {"state": "the saddle", "is": "a saddle", "energy_eV": 0.21, "lengths_Å": {"Si71–O124": 1.74, "O127–H125": 1.07, "O77–H128": 1.46, "O124–H125": 1.42, "O127–H128": 1.07, "Si71–O77": 1.84}, "angles_deg": {"H125–O124–Si71": 108, "O77–Si71–O124": 85, "O124–H125–O127": 147, "H128–O127–H125": 92, "O127–H128–O77": 154, "Si71–O77–H128": 97}, "imaginary_wavenumber_per_cm": 364, "stiff_vibrations_per_cm": [1387, 1700, 2049, 2449, 3572, 3703, 3743, 3793], "bonded_neighbours_Å": {"Si71": "O65 1.67, O111 1.70, O121 1.70, O124 1.74, O77 1.84", "O77": "Si67 1.62, Si71 1.84", "O124": "H126 0.97, Si71 1.74", "H125": "O127 1.07", "O127": "H129 0.97, H128 1.07, H125 1.07", "H128": "O127 1.07"}, "bader_charges_e": {"Si71": 3.24, "O77": -1.56, "O124": -1.43, "H125": 0.69, "O127": -1.32, "H128": 0.67}, "gap_eV": {"r²SCAN+rVV10": 5.7, "HSE06-D3(BJ)": 6.79}, "dipole_e_Å": 0.38}, {"state": "the path's end", "is": "a minimum", "energy_eV": -0.37, "lengths_Å": {"Si71–O124": 1.66, "O127–H125": 0.97, "O77–H128": 0.99, "O124–H125": 1.93, "O127–H128": 1.73, "Si71–O77": 3.0}, "stiff_vibrations_per_cm": [1596, 3187, 3463, 3662, 3780, 3788, 3818], "bonded_neighbours_Å": {"Si71": "O121 1.62, O111 1.63, O65 1.65, O124 1.66", "O77": "H128 0.99, Si67 1.62", "O124": "H126 0.96, Si71 1.66", "H125": "O127 0.97", "O127": "H129 0.96, H125 0.97", "H128": "O77 0.99"}, "bader_charges_e": {"Si71": 3.22, "O77": -1.51, "O124": -1.44, "H125": 0.66, "O127": -1.3, "H128": 0.69}, "gap_eV": {"r²SCAN+rVV10": 6.15, "HSE06-D3(BJ)": 7.27}, "dipole_e_Å": 0.19}, {"state": "the surface after the step", "is": "a minimum", "lengths_Å": {"Si71–O124": 1.65, "O77–H128": 0.96, "Si71–O77": 2.92}, "stiff_vibrations_per_cm": [3422, 3787, 3819, 3836], "bonded_neighbours_Å": {"Si71": "O111 1.62, O121 1.63, O65 1.64, O124 1.65", "O77": "H128 0.96, Si67 1.63", "O124": "H126 0.96, Si71 1.65", "H128": "O77 0.96"}, "bader_charges_e": {"Si71": 3.22, "O77": -1.46, "O124": -1.46, "H128": 0.66}, "gap_eV": {"r²SCAN+rVV10": 6.22, "HSE06-D3(BJ)": 7.36}, "band_edges_from_the_vacuum_eV": {"r²SCAN+rVV10": {"highest_filled": -7.86, "lowest_empty": -1.64}, "HSE06-D3(BJ)": {"highest_filled": -8.79, "lowest_empty": -1.43}}, "dipole_e_Å": 0.11}, {"state": "the leaving gas", "is": "a molecule of H₂O", "lengths_Å": {"O127–H125": 0.96}, "stiff_vibrations_per_cm": [1631, 3777, 3880], "bonded_neighbours_Å": {"H125": "O127 0.96", "O127": "H129 0.96, H125 0.96"}, "bader_charges_e": {"H125": 0.61, "O127": -1.23}, "homo_lumo_gap_eV": {"r²SCAN+rVV10": 7.2, "HSE06-D3(BJ)": 7.96}}]}, "structures": {"about": "Positions in Å of the reacting groups and the atoms that hold them, with the vacuum along +z. The minima and saddles are r²SCAN+rVV10's. The slab is periodic in its plane, so two bonded atoms may be printed a cell apart.", "the path's start": "O65 2.48 9.11 13.88; Si67 5.14 7.29 13.57; Si71 3.61 9.52 15.05; O77 4.87 8.71 14.22; O111 2.52 10.14 16.20; O121 4.53 10.94 14.94; O124 4.05 8.45 16.44; H125 5.02 8.11 16.58; H126 3.60 8.74 17.24; O127 6.37 7.58 16.83; H128 7.07 7.96 16.25; H129 6.35 6.64 16.62", "the saddle": "O65 2.47 9.08 13.87; Si67 5.14 7.28 13.60; Si71 3.47 9.53 15.13; O77 4.89 8.71 14.31; O111 2.33 10.27 16.15; O121 4.46 10.90 15.00; O124 3.75 8.40 16.42; H125 5.12 8.45 16.74; H126 3.11 8.61 17.12; O127 6.10 8.79 16.46; H128 5.83 8.82 15.43; H129 6.85 8.18 16.54", "the path's end": "O65 2.31 9.14 14.11; Si67 5.35 7.25 13.44; Si71 2.91 9.66 15.56; O77 5.24 8.80 13.89; O111 1.74 10.16 16.58; O121 4.07 10.76 15.38; O124 3.54 8.34 16.33; H125 5.36 8.75 16.85; H126 2.88 7.91 16.88; O127 6.15 9.11 16.43; H128 5.60 8.99 14.79; H129 6.86 8.46 16.52"}, "notes_on_the_results": {"doubts": ["The path's start lies 1.07 eV above the adsorbed complex. No path up to it was converged, so a higher saddle may lie there."]}, "run_times": ["search for the lowest product with the learned potential PET-MAD and D3(BJ), 3 runs (123 to 129 atoms): 444 to 868 s each on 16 vCPUs (AMD EPYC, Intel Xeon).", "relaxations with the learned potential PET-MAD and D3(BJ) (123 atoms): 794 s on 8 vCPUs (AMD EPYC).", "search for the step's paths with the learned potential PET-MAD and D3(BJ) (129 atoms): 15,205 s on 16 vCPUs (AMD EPYC).", "starts for a second search with the learned potential PET-MAD and D3(BJ) (129 atoms): 664 s on 8 vCPUs (AMD EPYC).", "searches for saddles and their ends with a learned potential, and not DFT (129 atoms): 173 s on one shared H100.", "single points on a second search's paths with the learned potential PET-MAD and D3(BJ) (129 atoms): 140 s on 4 vCPUs (AMD EPYC).", "first guesses at the step's saddles with the learned potential PET-MAD and D3(BJ) (126 atoms): 547 s on 16 vCPUs (AMD EPYC).", "relaxations with a learned potential, and not DFT (126 atoms): 84 s on one shared H100.", "checks of the proposed structures with the learned potential PET-MAD and D3(BJ) (126 atoms): 29 s on 8 vCPUs (Intel Xeon).", "search for adsorbed complexes with the learned potential PET-MAD and D3(BJ), 2 runs (129 atoms): 1,100 to 1,358 s each on 16 vCPUs (AMD EPYC).", "single points of a molecule or a capped cluster in HSE06-D3(BJ), ωB97M-V, r²SCAN+rVV10, in a triple-zeta basis, in PySCF, 7 runs (3 to 18 atoms): 10 to 125 s each on 8 vCPUs (AMD EPYC, Intel Xeon).", "CCSD(T) of a molecule or a capped cluster in a triple-zeta basis, with MP2 in a quadruple-zeta one, in PySCF, 3 runs (3 to 12 atoms): 6 to 106 s each on 8 vCPUs (AMD EPYC, Intel Xeon).", "CCSD(T) of a molecule or a capped cluster in a triple-zeta basis, with MP2 in a quadruple-zeta one, in PySCF, 4 runs (15 to 18 atoms): 219 to 752 s each on 16 vCPUs (AMD EPYC, Intel Xeon)."]}